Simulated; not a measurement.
{"title": "Hydrogen abstraction by a radical, on β-Si₃N₄(0001) with 6.0 NH₂ and 6.0 NH per nm²: first SiH₂(NEt₂)₂ binds at N–H and loses NEt₂ as HNEt₂; and in this step the radical N takes a hydrogen from the grafted group's NEt₂", "sort": "hydrogen abstraction by a radical", "process": "Steps of this sort occur in a plasma's half-cycle of atomic layer deposition. These molecules and this surface are one of many combinations that were calculated for comparison, and need not be a working process.", "equation": "N–SiH₂(NEt₂)* + N → N–SiH₂(NEtCHMe)* + NH", "notation": "A star marks what is bound to the surface. The atoms before a grafted atom count the surface's hydrogens that its ligands have taken, and it may be bonded to more. NEt₂ is diethylamido.", "surface": "β-Si₃N₄(0001) with 6.0 NH₂ and 6.0 NH per nm², carrying the product of N–H* + SiH₂(NEt₂)₂ → N–SiH₂(NEt₂)* + HNEt₂. Its Si atom is bonded to one NH of the face's own", "molecules": ["SiH₂(NEt₂)₂, bis(diethylamino)silane (BDEAS)", "N, nitrogen atom"], "series": [{"series": "on β-Si₃N₄(0001) with 6.0 NH₂ and 6.0 NH per nm²: first SiH₂(NEt₂)₂ binds at N–H and loses NEt₂ as HNEt₂; and in this step the radical R takes a hydrogen from the grafted group's NEt₂", "what_changes": "the radical R", "here": "N"}], "method": {"slab": "The slab was cut from the bulk crystal, with five atomic planes. Its lowest layers are held at the bulk's places, and their cut bonds are capped with H. Its top was annealed with the learned potential PET-MAD-S 1.6, and r²SCAN+rVV10 then chose among several forms. The cell has r²SCAN+rVV10's own lattice constants. The crystal's own narrow channels run straight through the slab, to its held back. For this record DFT relaxed all but the 60 held atoms of the slab's 176 (Si₄₆C₄H₅₆N₇₀), in a periodic cell of 13.16 by 13.16 Å at 120° (1.50 nm²) that is 27.5 Å high. Any DFT that went into making the slab beforehand, as for its lattice constants, was done in our DFT code, another plane-wave PAW code.", "dft": "Plane-wave PAW DFT in VASP 6.6.1, with a cutoff of 500 eV, the Γ point alone, Gaussian smearing of 0.01 eV and a dipole correction. Each gas is one molecule in a box, at the same cutoff. The PAW datasets are VASP's C_GW_new, H_GW, N_GW_new and Si, whose projectors are applied in real space on slabs. Structures were converged on r²SCAN+rVV10's own forces, to 0.03 eV/Å unless a doubt says otherwise, by our optimiser, in which a learned potential only chooses the next point. Each energy is then a single point from a fresh start, with its total moment held at a whole number. Where a closed shell on a slab had orbitals that polarise easily, or a narrow gap, a start with opposed moments was tried too, and a triplet if that won, if the gap was narrow or, in r²SCAN+rVV10, if one atom had filled and empty levels close together. A molecule with a small gap was tried at other total moments. Other methods began from r²SCAN+rVV10's moments, and on a slab kept an open shell's total. The lowest state is given, and that search can miss a lower one. The values in HSE06-D3(BJ), rev-vdW-DF2 and RPBE are such single points on r²SCAN+rVV10's structures, and not those methods' own minima or saddles. RPBE has no dispersion term, so can put a state that dispersion binds, as it does a large adsorbed molecule, far too high. Short launches in RPBE start each run, seed its spins, and print the charges of r²SCAN+rVV10's orbitals, which they then hold still. Their energies and forces, of which VASP can warn, aren't used.", "search": "The radical was set down by rule at the 2 most open sites, and the path was sought in DFT from there, with no wider search. Each saddle has a negative curvature in DFT, and was followed down on both sides. Another path, or another reaction altogether, may exist.", "clusters": "A value “on a cluster” is the slab's in HSE06-D3(BJ), plus the named method's less HSE06-D3(BJ)'s on C2H7N2, which is cut from each structure around the reacting atoms, with H on its 2 cut bonds. A gas is its own cluster. Those runs are PySCF's, all-electron and scalar-relativistic (X2C), with density fitting and no counterpoise correction. The functionals are in x2c-TZVPPall with added diffuse functions, and the VV10 and rVV10 terms are evaluated on densities that were converged without them. CCSD(T) is on restricted Hartree–Fock orbitals in x2c-TZVPPall, with a frozen core, and without the empty natural orbitals that MP2 and HSE06 hardly fill. MP2 adds those orbitals and the step to x2c-QZVPPall with diffuse functions, without extrapolating. Whatever the cluster leaves out, such as most of a molecule's binding by dispersion, stays the hybrid's. In six other cases, ωB97M-V's values on a cluster lay a mean 0.07 eV (6%) from its values on the whole slab in our DFT code, mostly binding more, and 0.19 eV (25%) for one adsorption.", "zero_point_terms": "They are harmonic, from the vibrations of 9 atoms at and around the reacting bonds, with all the others held. Each is for r²SCAN+rVV10's own states, and needn't suit a method whose value is between others. DFT's are from central differences of 0.03 Å, which soften the turning of an X–H, so that a free H₂'s or HF's reads up to about 200i cm⁻¹. "}, "known_errors": ["This sort of step hasn't been checked against measurements. Where 17 of our saddles' energies from the gas were set against experiments, mostly for small molecules on silicon and metals, r²SCAN+rVV10 was off by 0.38 eV on average (70% of their mean size), and too low in 16. On the same structures the error was 0.30 eV (55%) in rev-vdW-DF2, 0.28 eV (51%) in RPBE. These checks, and any counts of repeated searches, are from calculations in our DFT code, another code. On our DFT code's structures for 81 cases, VASP's barriers and energies differed from that code's by a mean 0.016 eV in r²SCAN+rVV10 (1.4% of their mean size), by 0.009 eV or less in HSE06-D3(BJ) and RPBE (under 1%), and by 0.031 eV in rev-vdW-DF2 (3%). In the 38 quickest of 64 cases that were repeated whole, r²SCAN+rVV10's values differed by a median 0.013 eV (1%). But three of those searches ended with another path or site, and had values up to fourfold, or 1.5 eV, apart.", "In our DFT code, a finer k-mesh moved barriers and reaction energies by under 0.01 eV on average (under 1%), and by 0.17 eV at most.", "Energies are electronic ones, extrapolated to no smearing, with no zero-point, thermal or entropy terms and no spin–orbit coupling. They hold for this slab and coverage, and the slab's size wasn't varied for this case."], "reacting_bonds": {"site_and_mechanism": "from a CH₂ bonded to one C and one N", "bonds_to_form": ["N177–H171"], "bonds_to_break": ["C163–H171"]}, "outcome": "One saddle was found on the path.", "values": [{"quantity": "barrier", "definition": "The energy of the saddle less that of the path's start.", "eV": {"r²SCAN+rVV10": 0.38, "CCSD(T) on a cluster": null, "HSE06-D3(BJ)": 0.47, "rev-vdW-DF2": 0.27, "RPBE": 0.28, "ωB97M-V on a cluster": null}, "agreement": "The slab's 3 methods with dispersion span 0.20 eV, or 53% of r²SCAN+rVV10's value.", "zero_point_term_to_add_eV": {"r²SCAN+rVV10": -0.16}}, {"quantity": "saddle's energy from the gas", "definition": "The energy of the saddle less that of the reactants apart. It's negative where the saddle lies below the gas's level.", "eV": {"r²SCAN+rVV10": 0.36, "CCSD(T) on a cluster": null, "HSE06-D3(BJ)": 0.46, "rev-vdW-DF2": 0.21, "RPBE": 0.26, "ωB97M-V on a cluster": null}, "agreement": "The slab's 3 methods with dispersion agree on the sign, and span 0.25 eV, or 69% of r²SCAN+rVV10's value. RPBE, without dispersion, has the same sign as r²SCAN+rVV10.", "zero_point_term_to_add_eV": {"r²SCAN+rVV10": -0.16}}, {"quantity": "reverse barrier", "definition": "The energy of the saddle less that of the path's end.", "eV": {"r²SCAN+rVV10": 0.21, "CCSD(T) on a cluster": null, "HSE06-D3(BJ)": 0.3, "rev-vdW-DF2": 0.13, "RPBE": 0.22, "ωB97M-V on a cluster": null}, "agreement": "The slab's 3 methods with dispersion span 0.17 eV, or 81% of r²SCAN+rVV10's value.", "zero_point_term_to_add_eV": {"r²SCAN+rVV10": -0.05}}, {"quantity": "largest rise", "definition": "Each method's own largest rise from one state to a later one, between the reactants and the products, among the states that it calculated. In r²SCAN+rVV10 it's from the path's start to the saddle.", "eV": {"r²SCAN+rVV10": 0.38, "CCSD(T) on a cluster": null, "HSE06-D3(BJ)": 0.47, "rev-vdW-DF2": 0.34, "RPBE": 0.28, "ωB97M-V on a cluster": null}, "agreement": "The slab's 3 methods with dispersion span 0.13 eV, or 34% of r²SCAN+rVV10's value.", "zero_point_term_to_add_eV": {"r²SCAN+rVV10": -0.16}}, {"quantity": "adsorption energy", "definition": "The energy of the path's start less that of the reactants apart. It's negative where the gas binds, before it reacts. That state is only where the aimed path led, and no other place was searched.", "eV": {"r²SCAN+rVV10": -0.02, "CCSD(T) on a cluster": null, "HSE06-D3(BJ)": -0.01, "rev-vdW-DF2": -0.06, "RPBE": -0.03, "ωB97M-V on a cluster": null}, "agreement": "The slab's 3 methods with dispersion agree on the sign, and span 0.05 eV.", "zero_point_term_to_add_eV": {"r²SCAN+rVV10": 0.0}}, {"quantity": "reaction energy", "definition": "The energy of the products apart less that of the reactants apart. It's negative where the step releases energy. The surface after was relaxed from this path's end, and may not be in its lowest form.", "eV": {"r²SCAN+rVV10": 0.35, "CCSD(T) on a cluster": null, "HSE06-D3(BJ)": 0.34, "rev-vdW-DF2": 0.28, "RPBE": 0.1, "ωB97M-V on a cluster": null}, "agreement": "The slab's 3 methods with dispersion agree on the sign, and span 0.07 eV, or 20% of r²SCAN+rVV10's value. RPBE, without dispersion, has the same sign as r²SCAN+rVV10.", "zero_point_term_to_add_eV": {"r²SCAN+rVV10": -0.17}}, {"quantity": "reaction energy before anything leaves", "definition": "The energy of the path's end less that of the reactants apart.", "eV": {"r²SCAN+rVV10": 0.15, "CCSD(T) on a cluster": null, "HSE06-D3(BJ)": 0.16, "rev-vdW-DF2": 0.08, "RPBE": 0.03, "ωB97M-V on a cluster": null}, "agreement": "The slab's 3 methods with dispersion agree on the sign, and span 0.08 eV, or 53% of r²SCAN+rVV10's value.", "zero_point_term_to_add_eV": {"r²SCAN+rVV10": -0.11}}, {"quantity": "desorption energy of what leaves", "definition": "The energy of the products apart less that of the path's end. It includes the surface's relaxation afterwards, and no barrier to it was searched for.", "eV": {"r²SCAN+rVV10": 0.2, "CCSD(T) on a cluster": null, "HSE06-D3(BJ)": 0.19, "rev-vdW-DF2": 0.2, "RPBE": 0.06, "ωB97M-V on a cluster": null}, "agreement": "The slab's 3 methods with dispersion agree on the sign, and span 0.01 eV, or 5% of r²SCAN+rVV10's value. RPBE, without dispersion, has the same sign as r²SCAN+rVV10.", "zero_point_term_to_add_eV": {"r²SCAN+rVV10": -0.06}}], "rate_constants": {"about": "log₁₀ of rates in s⁻¹ over one saddle at one site, by harmonic transition-state theory. Each takes its method's energies, and r²SCAN+rVV10's quantum vibrations of the atoms that the zero-point terms cover, with those under 50 cm⁻¹ raised to that. The spread is that of the methods with dispersion. It isn't the whole error, since tunnelling, other paths, anharmonic motion and the other atoms' entropy are left out. None is given where a barrier is too low for the theory, or from a molecule that the method binds by under 3kT. They haven't been checked against measurements, and aren't rates of growth or etching.", "tables": [{"of": "From the gas over the saddle. It's for a free site and an ideal gas at 1 Torr, and holds while adsorbed molecules mostly desorb again. None is given where they would mostly fill the site.", "rates": [{"celsius": 100, "log10_per_second": {"r²SCAN+rVV10": 2.1, "HSE06-D3(BJ)": 0.8, "rev-vdW-DF2": 4.1, "RPBE": 3.5}, "spread_in_decades": 3.3}, {"celsius": 200, "log10_per_second": {"r²SCAN+rVV10": 2.7, "HSE06-D3(BJ)": 1.7, "rev-vdW-DF2": 4.3, "RPBE": 3.8}, "spread_in_decades": 2.6}, {"celsius": 300, "log10_per_second": {"r²SCAN+rVV10": 3.2, "HSE06-D3(BJ)": 2.3, "rev-vdW-DF2": 4.5, "RPBE": 4.1}, "spread_in_decades": 2.2}, {"celsius": 400, "log10_per_second": {"r²SCAN+rVV10": 3.5, "HSE06-D3(BJ)": 2.8, "rev-vdW-DF2": 4.6, "RPBE": 4.3}, "spread_in_decades": 1.8}]}, {"of": "Backwards from the path's end over the saddle. The molecule can desorb instead, so this doesn't rank gases by how readily they react.", "rates": [{"celsius": 100, "log10_per_second": {"r²SCAN+rVV10": 10.2, "HSE06-D3(BJ)": 9.0, "rev-vdW-DF2": 11.2, "RPBE": null}, "spread_in_decades": 2.2}, {"celsius": 200, "log10_per_second": {"r²SCAN+rVV10": 10.6, "HSE06-D3(BJ)": 9.7, "rev-vdW-DF2": 11.5, "RPBE": null}, "spread_in_decades": 1.8}]}]}, "notes": ["A separate search over sites and conformers found no product of this equation alone that lies more than 0.05 eV below this path's.", "CCSD(T) on a cluster gave no energy for the arriving gas, the path's start, the saddle, the path's end and the leaving gas. A closed shell or a doublet on the cluster can't stand for the slab's spin.", "ωB97M-V on a cluster gave no energy for the arriving gas, the path's start, the saddle, the path's end and the leaving gas. A closed shell or a doublet on the cluster can't stand for the slab's spin.", "HSE06-D3(BJ)'s exact exchange is on VASP's coarser grid (PRECFOCK = Fast). "], "states": {"about": "All of these are r²SCAN+rVV10's, unless a key names another method. An atom's number is its place in the cell, and a bonded neighbour is any atom within about 1.3 times the sum of the covalent radii, which at a saddle can be a mere contact. Energies count from the surface before the step, with any arriving gas far away. An imaginary wavenumber is from DFT's curvature along a direction that the optimiser's model gave, so its size is roughly a lower limit. Stiff vibrations are the harmonic ones above 1300 cm⁻¹, of the atoms around the reacting bonds alone. An atom's moment is that within its Voronoi cell. A slab's gap and edges are those of the whole thin slab at its k-points, surface states and underside included, so they aren't the material's own. Where a molecule has no bound empty level, its LUMO is a state of its box. The dipole is the whole cell's, and is positive where its positive end is on top. Bader's charges are from VASP's smooth valence density, in basins that critic2 found, and in tests lay up to 0.23 e from those of our DFT code (about 6% of Si's, and 10% of H's). ", "in_order": [{"state": "the surface before the step", "is": "a minimum", "lengths_Å": {"C163–H171": 1.1}, "bonded_neighbours_Å": {"C163": "H170 1.10, H171 1.10, N164 1.46, C162 1.53", "H171": "C163 1.10"}, "bader_charges_e": {"C163": 0.44, "H171": -0.05}, "gap_eV": {"r²SCAN+rVV10": 3.79, "HSE06-D3(BJ)": 4.2}, "band_edges_from_the_vacuum_eV": {"r²SCAN+rVV10": {"highest_filled": -4.36, "lowest_empty": -0.57}, "HSE06-D3(BJ)": {"highest_filled": -4.97, "lowest_empty": -0.77}}, "dipole_e_Å": 0.66}, {"state": "the arriving gas", "is": "an atom of N", "bonded_neighbours_Å": {"N177": "none"}, "bader_charges_e": {"N177": 0.0}, "moments_muB": {"molecule": 3.0, "N177": 3.0}}, {"state": "the path's start", "is": "a minimum", "energy_eV": -0.02, "lengths_Å": {"N177–H171": 2.46, "C163–H171": 1.1}, "bonded_neighbours_Å": {"C163": "H170 1.10, H171 1.10, N164 1.46, C162 1.52", "H171": "C163 1.10", "N177": "none"}, "bader_charges_e": {"C163": 0.42, "H171": -0.03, "N177": -0.02}, "moments_muB": {"cell": 3.0, "N177": 2.93}, "gap_eV": {"r²SCAN+rVV10": 1.21, "HSE06-D3(BJ)": 2.13}, "dipole_e_Å": 0.63}, {"state": "the saddle", "is": "a saddle", "energy_eV": 0.36, "lengths_Å": {"N177–H171": 1.26, "C163–H171": 1.41}, "angles_deg": {"C163–H171–N177": 180}, "imaginary_wavenumber_per_cm": 1342, "stiff_vibrations_per_cm": [1375, 1398, 1469, 1478, 2981, 3052, 3068, 3104], "bonded_neighbours_Å": {"C163": "H170 1.09, N164 1.42, C162 1.51", "H171": "N177 1.26", "N177": "H171 1.26"}, "bader_charges_e": {"C163": 0.36, "H171": 0.26, "N177": -0.31}, "moments_muB": {"cell": 3.0, "N177": 2.25, "C163": 0.31, "H171": 0.16, "N164": 0.13}, "gap_eV": {"r²SCAN+rVV10": 1.61, "HSE06-D3(BJ)": 2.7}, "dipole_e_Å": 0.14}, {"state": "the path's end", "is": "a minimum", "energy_eV": 0.15, "lengths_Å": {"N177–H171": 1.06, "C163–H171": 2.16}, "bonded_neighbours_Å": {"C163": "H170 1.09, N164 1.40, C162 1.49", "H171": "N177 1.06", "N177": "H171 1.06"}, "bader_charges_e": {"C163": 0.37, "H171": 0.37, "N177": -0.41}, "moments_muB": {"cell": 3.0, "N177": 1.88, "C163": 0.53, "H171": 0.2, "N164": 0.17}, "gap_eV": {"r²SCAN+rVV10": 0.71, "HSE06-D3(BJ)": 1.69}, "dipole_e_Å": 0.12}, {"state": "the surface after the step", "is": "a minimum", "stiff_vibrations_per_cm": [1380, 1422, 1454, 1478, 2896, 3007, 3096, 3162], "bonded_neighbours_Å": {"C163": "H170 1.09, N164 1.40, C162 1.49"}, "bader_charges_e": {"C163": 0.36}, "moments_muB": {"cell": 1.0, "C163": 0.61, "N164": 0.16}, "gap_eV": {"r²SCAN+rVV10": 2.21, "HSE06-D3(BJ)": 2.74}, "band_edges_from_the_vacuum_eV": {"r²SCAN+rVV10": {"highest_filled": -3.14, "lowest_empty": -0.93}, "HSE06-D3(BJ)": {"highest_filled": -3.65, "lowest_empty": -0.91}}, "dipole_e_Å": 0.51}, {"state": "the leaving gas", "is": "a molecule of NH", "lengths_Å": {"N177–H171": 1.04}, "stiff_vibrations_per_cm": [3248], "bonded_neighbours_Å": {"H171": "N177 1.04", "N177": "H171 1.04"}, "bader_charges_e": {"H171": 0.37, "N177": -0.37}, "moments_muB": {"molecule": 2.0, "N177": 1.85, "H171": 0.15}, "homo_lumo_gap_eV": {"r²SCAN+rVV10": 5.1, "HSE06-D3(BJ)": 6.36}}]}, "structures": {"about": "Positions in Å of the reacting groups and the atoms that hold them, with the vacuum along +z. The slab is periodic in its plane, so two bonded atoms may be printed a cell apart. The minima and saddles are r²SCAN+rVV10's.", "the path's start": "C162 1.54 12.86 17.86; C163 2.18 11.48 17.76; N164 1.56 10.62 16.76; H170 3.23 11.59 17.50; H171 2.17 11.01 18.76; N177 2.05 10.01 21.00", "the saddle": "C162 1.42 12.69 18.13; C163 2.17 11.46 17.72; N164 1.56 10.58 16.79; H170 3.21 11.65 17.44; H171 2.40 10.79 18.94; N177 2.59 10.20 20.03", "the path's end": "C162 1.29 12.66 18.18; C163 2.08 11.52 17.63; N164 1.51 10.58 16.76; H170 3.15 11.66 17.49; H171 2.40 10.39 19.45; N177 2.43 9.78 20.31"}, "run_times": ["search for the lowest product with the learned potential PET-MAD and D3(BJ), 2 runs (177 to 192 atoms): 660 to 1,353 s each on 16 vCPUs (AMD EPYC).", "first guesses at the step's saddles with the learned potential PET-MAD and D3(BJ) (192 atoms): 939 s on 16 vCPUs (AMD EPYC).", "relaxations with a learned potential, and not DFT (176 atoms): 78 s on one shared H100.", "checks of the proposed structures with the learned potential PET-MAD and D3(BJ) (192 atoms): 120 s on 8 vCPUs (AMD EPYC).", "single points of a molecule or a capped cluster in HSE06-D3(BJ), ωB97M-V, r²SCAN+rVV10, in a triple-zeta basis, in PySCF, 2 runs (9 to 10 atoms): 39 to 64 s each on 8 vCPUs (AMD EPYC).", "CCSD(T) of a molecule or a capped cluster in a triple-zeta basis, with MP2 in a quadruple-zeta one, in PySCF, 2 runs (9 to 10 atoms): 23 to 62 s each on 8 vCPUs (AMD EPYC)."]}